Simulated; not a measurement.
{"formula": "Na3U4O12", "space_group": "R-3", "property": "altermagnetism and spin splitting", "method": {"name": "r²SCAN+U (U = 1 eV on uranium)", "program": "dft", "known_error": "Its classing of a given order agreed with a second analysis for all 137 antiferromagnets in our tests, so it is as sure as the calculated order and structure."}, "notes": ["The values leave out spin–orbit coupling.", "The remaining notes are on the crystal's structure and ground state.", "The moments on uranium are the spins alone, without the orbital moment, which opposes the spin and is usually as large or larger. The real moments on uranium, and their order, may be quite different, or they may vanish.", "In our tests on UO₂, CeO₂ and CeF₃, the gap in r²SCAN+U was about 1 to 3 eV too narrow (against the measured gaps in Chen and Kaltsoyannis, J. Phys. Chem. C 126, 11426, 2022; Lukens et al., Chemical Science, 2023; and Itoh et al., Journal of Luminescence, 2009).", "With spin–orbit coupling a gap in r²SCAN+U is usually too narrow, so it needn't be nearer the real one than the gap without.", "r²SCAN+U can choose the wrong magnetic order, or give one to a crystal that really has none.", "With a U, an order of the f orbitals can distort a crystal far more than it really does."], "caution": "The crystal's structure or ground state is in some doubt; see the notes after the results.", "structure": {"cell": {"a": 11.681, "c": 7.191}, "sites": [["Na", "9d", 0.5, 0, 0.5], ["U", "3a", 0, 0, 0], ["U", "9e", 0.5, 0, 0], ["O", "18f", 0.0306, 0.2682, 0.5598], ["O", "18f", 0.0354, 0.1629, 0.1604]], "relaxed_in": "r²SCAN+U (U = 1 eV on uranium)", "starting_structure": "a calculated one from the Alexandria database"}, "values": {"is_altermagnet": false, "largest_spin_moment_within_a_sphere_μB": 0.92}, "ground_state": {"method": "r²SCAN+U", "program": "dft", "energy_above_hull_meV_per_atom": 11, "magnetic_order": "antiferromagnetic"}, "notes_on_the_results": {"notes": ["In the calculated order, spins are opposed in all of the U2–U2 pairs at 4.14 Å and in none at 5.84 Å. An element's sites are numbered as they come in the structure. The real crystal's pattern can be another.", "It isn't an altermagnet, since a translation takes one spin's atoms to the other's, which makes the two spins' bands the same at every k-point. None of the orders that were searched is one.", "The remaining notes are on the crystal's structure and ground state.", "The crystal's relaxation began in space group Im-3 with 19 atoms in the primitive cell, and didn't keep that symmetry.", "The ground state's band edges weren't searched for again with spin–orbit coupling, so its gap with that may be too wide."]}}